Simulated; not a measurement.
{"formula": "C7H8N2O8", "space_group": "P-1", "property": "orbital make-up of the electronic states", "method": {"name": "r²SCAN+rVV10, with Löwdin's projections of the states", "program": "our DFT code", "known_error": "In our tests on 61 crystals, our DFT code and VASP agreed within 0.05 eV on a centre and 1 point on a share nine times in ten, but another choice of orbitals often changes a share by 10 to 60% of itself, and typically moves a centre by 0.1 eV, or by 0.3 for an early metal's d and 0.7 for a metal's p."}, "notes": ["Our DFT code projects the states on free atoms' orbitals, made orthogonal by Löwdin's method, and our own script averages over energy, so counts and shares are approximate.", "A shell's centre is the mean energy of the middle 80% of its filled states, over all its element's atoms, and its marks are the means around their 10% and 90% points. Its count includes its share of the bonds, so a formally empty shell has one too.", "What a shell has below the lowest energy that is counted, as in the 2s bands of N, O and F, is left out, so its count can be short.", "Energies are from the valence-band top, and states are counted down to −12 eV. A shell may have gaps between its marks, so its centre is a mean and needn't be a level. Weight in a distant band can pull a mark far out, and the centre too.", "The shares of the highest filled and the lowest empty state are means over any states that are degenerate with them. Those within 0.3 eV can differ, since a flatter band nearby can outweigh that state.", "The rest of the states lies in shells that aren't named, such as most elements' outer s, or in no orbital, as between the atoms.", "The remaining notes are on the crystal's structure and ground state.", "In a crystal of molecules, the gap in r²SCAN+rVV10 was typically 35 to 45% narrower than by G₀W₀ in our tests."], "structure": {"cell": {"a": 5.095, "b": 6.6, "c": 13.598, "alpha": 93.45, "beta": 91.92, "gamma": 103.39}, "sites": [["C", "2i", 0.0543, 0.2499, 0.4093], ["C", "2i", 0.0838, 0.6201, 0.1131], ["C", "2i", 0.1185, 0.2564, 0.3019], ["C", "2i", 0.1506, 0.4453, 0.1663], ["C", "2i", 0.2777, 0.1327, 0.2582], ["C", "2i", 0.3235, 0.3315, 0.1255], ["C", "2i", 0.3382, 0.9504, 0.3076], ["H", "2i", 0.1514, 0.1846, 0.8853], ["H", "2i", 0.2005, 0.9106, 0.9746], ["H", "2i", 0.2242, 0.8268, 0.5017], ["H", "2i", 0.2031, 0.4566, 0.6957], ["H", "2i", 0.3094, 0.3934, 0.5933], ["H", "2i", 0.3774, 0.9628, 0.8836], ["H", "2i", 0.414, 0.3662, 0.0557], ["H", "2i", 0.4332, 0.2602, 0.7011], ["O", "2i", 0.1126, 0.3098, 0.8495], ["O", "2i", 0.2005, 0.824, 0.5739], ["O", "2i", 0.21, 0.6863, 0.0421], ["O", "2i", 0.235, 0.3241, 0.4707], ["O", "2i", 0.2283, -0.0003, 0.9194], ["O", "2i", 0.2238, 0.8936, 0.3828], ["O", "2i", 0.3594, 0.4224, 0.6638], ["O", "2i", 0.4912, 0.1329, 0.7381], ["N", "2i", 0.0482, 0.407, 0.2541], ["N", "2i", 0.3795, 0.1729, 0.1707]], "relaxed_in": "r²SCAN+rVV10", "starting_structure": "a measured one from the Crystallography Open Database"}, "values": {"filled_shells": {"C 2p": {"electrons_per_atom": 2.1, "centre_eV": -5.43, "lower_mark_eV": -9.4, "upper_mark_eV": -1.0}, "H 1s": {"electrons_per_atom": 0.4, "centre_eV": -6.86, "lower_mark_eV": -9.8, "upper_mark_eV": -3.6}, "O 2p": {"electrons_per_atom": 4.7, "centre_eV": -3.49, "lower_mark_eV": -7.8, "upper_mark_eV": -0.7}, "N 2p": {"electrons_per_atom": 3.4, "centre_eV": -3.68, "lower_mark_eV": -8.4, "upper_mark_eV": -0.6}}, "shares_within_0.3_eV_of_the_valence_band_top_percent": {"O 2p": 39, "N 2p": 31, "C 2p": 17, "H 1s": 2, "the rest": 11}, "shares_within_0.3_eV_of_the_conduction_band_bottom_percent": {"C 2p": 49, "N 2p": 30, "O 2p": 18, "the rest": 3}, "shares_of_the_highest_filled_state_percent": {"O 2p": 39, "N 2p": 31, "C 2p": 18, "H 1s": 2, "the rest": 10}, "shares_of_the_lowest_empty_state_percent": {"C 2p": 54, "N 2p": 24, "O 2p": 19, "the rest": 3}}, "ground_state": {"method": "r²SCAN+rVV10", "program": "our DFT code", "energy_above_hull_meV_per_atom": 161, "magnetic_order": "none"}, "notes_on_the_results": {"notes": ["The remaining notes are on the crystal's structure and ground state.", "Its volume ends 6% smaller than in the measured structure from which it began. The calculation leaves out thermal and zero-point expansion."]}, "run_times": {"this_property": ["Our DFT code, r²SCAN+rVV10 single point with density of states (50 atoms, 60 k-points, 396-point k-mesh for the density of states): 72 s on 16 vCPUs (AMD EPYC)."]}}